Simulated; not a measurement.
{"formula": "Sc4Ni5Al", "space_group": "P4/mmm", "property": "plasma frequency and Fermi velocity", "method": {"name": "r²SCAN", "program": "The DFT code and BoltzTraP2 26.3.1", "known_error": "In our tests on 28 metals, its plasma frequencies missed the measured ones by 13% in the median and were mostly too high, most of all in the magnets Fe and FeSn, at 1.7 and 2.6 times the measured."}, "notes": ["BoltzTraP2 interpolated the bands from 2240 irreducible k-points. The sums over the Fermi surface are at 300 K, without spin–orbit coupling. The plasma frequency is Drude's, unscreened. All electrons are taken to have one mean free path λ, which isn't calculated. Correlations that make electrons heavier are left out."], "structure": {"cell": {"a": 3.097, "c": 15.469}, "sites": [["Sc", "2g", 0, 0, 0.1036], ["Sc", "2g", 0, 0, 0.3095], ["Ni", "1c", 0.5, 0.5, 0], ["Ni", "2h", 0.5, 0.5, 0.2091], ["Ni", "2h", 0.5, 0.5, 0.4161], ["Al", "1b", 0, 0, 0.5]], "relaxed_in": "r²SCAN", "starting_structure": "a calculated one from the Alexandria database"}, "values": {"plasma_frequency_eV": 5.08, "rms_fermi_velocity_1e5_m_per_s": 4.94, "resistivity_times_mean_free_path_1e-16_ohm_m2": 9.94, "lowest_plasma_frequency_eV": 3.38, "highest_plasma_frequency_eV": 5.74, "resistivity_times_mean_free_path_along_best_axis_1e-16_ohm_m2": 8.22, "resistivity_times_mean_free_path_along_worst_axis_1e-16_ohm_m2": 17.1}, "ground_state": {"method": "r²SCAN", "program": "dft", "energy_above_hull_meV_per_atom": 59, "magnetic_order": "none"}, "notes_on_the_results": {"notes": ["The plasma frequency is 5.74 eV in the ab plane and 3.38 along c, with a root mean square of 5.08. On their own k-mesh, these sums have 0.60 states per eV and atom at the Fermi level.", "The resistivity times λ is 8.22 × 10⁻¹⁶ Ω m² in the ab plane and 17.1 along c, with a harmonic mean of 9.94."]}, "run_times": {"this_property": ["r²SCAN single point with band energies (10 atoms, 324 k-points, bands at 63 k-points): 16 s on 4 vCPUs (AMD EPYC).", "r²SCAN single point with band energies, 9 runs (10 atoms, 324 k-points): from 13 s (bands at 320 k-points) to 25 s (bands at 1,120 k-points) on 16 vCPUs (AMD EPYC), summing to 2.6 min.", "BoltzTraP2, band interpolation and Boltzmann transport, 5 runs (10 atoms, 7 bands): from 6 s (63 irreducible k-points) to 42 s (2,240 irreducible k-points) on 4 vCPUs (AMD EPYC), summing to 73 s.", "Together these used 48 vCPU-minutes."]}}